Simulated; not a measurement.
{"formula": "Mg3TcN4", "space_group": "Pmn2_1", "property": "electric field gradients and quadrupole couplings", "method": {"name": "r²SCAN", "program": "dft", "known_error": "In our tests on 74 crystals, none a known magnet or with a U, 83 quadrupole couplings lay typically 10% from the measured ones, but small ones can be far off, and in four salts with nearly degenerate d orbitals Fe's Mössbauer splittings were mostly 1.6 to 3 times too large."}, "notes": ["The gradients are for atoms at rest. Vzz is the tensor's principal value of largest size. A coupling is the size of eQVzz/h, for the isotope's tabulated quadrupole moment Q (Stone, IAEA, INDC(NDS)-0833, 2021). A site's number counts its element's sites in the structure's order.", "The gradients are those of the magnetic state, whose order, uneven filling of the orbitals or slight distortion can give a site a gradient or an asymmetry that the structure's symmetry forbids. Where it makes a site's atoms differ, the largest is given. An NQR line leaves out the hyperfine field of that order, which would split it.", "The remaining notes are on the crystal's structure and ground state.", "r²SCAN can give a metal moments that are too large, or that the real one lacks, and can choose the wrong order."], "caution": "Some of these results are doubtful; see the notes after them.", "values": {"sites": {"Mg1": {"Vzz_1e21_V_per_m2": 0.65, "asymmetry": 0.79, "isotope": "25Mg", "quadrupole_coupling_size_MHz": 3.14, "highest_NQR_line_MHz": 0.859}, "Mg2": {"Vzz_1e21_V_per_m2": 0.66, "asymmetry": 0.47, "isotope": "25Mg", "quadrupole_coupling_size_MHz": 3.17, "highest_NQR_line_MHz": 0.914}, "Tc": {"Vzz_1e21_V_per_m2": -6.75, "asymmetry": 0.36, "isotope": "99Tc", "quadrupole_coupling_size_MHz": 21.1, "highest_NQR_line_MHz": 3.47}, "N1": {"Vzz_1e21_V_per_m2": 1.53, "asymmetry": 0.49, "Vzz_axis": "towards a neighbouring Tc", "isotope": "14N", "quadrupole_coupling_size_MHz": 0.756, "highest_NQR_line_MHz": 0.659}, "N2": {"Vzz_1e21_V_per_m2": 1.83, "asymmetry": 0.48, "Vzz_axis": "along c (towards a neighbouring Tc)", "isotope": "14N", "quadrupole_coupling_size_MHz": 0.906, "highest_NQR_line_MHz": 0.787}, "N3": {"Vzz_1e21_V_per_m2": -1.44, "asymmetry": 0.93, "Vzz_axis": "at 87° to its shortest bond (to Tc)", "isotope": "14N", "quadrupole_coupling_size_MHz": 0.714, "highest_NQR_line_MHz": 0.701}}}, "structure": {"cell": {"a": 6.708, "b": 5.8, "c": 5.246}, "sites": [["Mg", "2a", 0, 0.1566, 0], ["Mg", "4b", 0.2475, 0.3322, 0.4992], ["Tc", "2a", 0, 0.8289, 0.4916], ["N", "2a", 0, 0.1342, 0.5974], ["N", "2a", 0, 0.8218, 0.1404], ["N", "4b", 0.2304, 0.6801, 0.5981]], "relaxed_in": "r²SCAN", "starting_structure": "a calculated one from the Open Quantum Materials Database"}, "ground_state": {"method": "r²SCAN", "program": "dft", "energy_above_hull_meV_per_atom": 3, "magnetic_order": "ferromagnetic"}, "notes_on_the_results": {"notes": ["By Löwdin's projections, N1's p orbital along the axis of Vzz holds 1.42 electrons, and the two across it 1.60 each on average; N2's p orbital along the axis of Vzz holds 1.40 electrons, and the two across it 1.60 each on average; N3's p orbital along the axis of Vzz holds 1.62 electrons, and the two across it 1.49 each on average. These counts move charge from anions to cations, so they compare only between sites with like neighbours, and to about 0.03 electron. In our tests such counts followed large changes of a gradient, but not always those of about 10%.", "At Mg1, Mg2 and Tc, a coarser mesh of k-points may change the gradient by up to a quarter, or by 0.04 × 10²¹ V/m² where it is small.", "Where the asymmetry is near 1, Vzz's sign and axis say little."]}, "run_times": {"this_property": ["r²SCAN single point with electric field gradients, 2 runs (16 atoms, spin-polarised): 56 s (420 k-points) and 1.8 min (882 k-points) on 16 vCPUs (Intel Xeon).", "r²SCAN single point (16 atoms, 512 k-points, spin-polarised): 2.2 min on 16 vCPUs (Intel Xeon).", "Together these used 79 vCPU-minutes."]}}